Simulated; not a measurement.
{"material": "amorphous La₀.₈Al₀.₂O₁.₅ on InGaAs₂", "family": "amorphous insulators on silicon, germanium and other cubic channels", "design": {"channel": "InGaAs2", "host": "La", "guest": "Al", "share": 0.2, "nitrogen": 0}, "what": "one periodic stack of amorphous La₀.₈Al₀.₂O₁.₅ and InGaAs₂(001), with two interfaces", "formula": "Al11Ga24In24La43As40O93", "method": "A stack is periodic, with two abrupt interfaces on InGaAs₂(001), and has no native oxide, interlayer, hydrogen or fixed charge. Both of the channel's faces end in Ga and In. The insulator has just enough extra anions to take the electrons of the faces' cut bonds. The channel is an unstrained, ordered cell of eight atoms, and not a random alloy. The insulator was melted and quenched between the faces by the learned potential PET-MAD, with every mass set to 25 u, under restraints that keep the channel whole, its back bonds free of anions, the anions apart and the film unpolarised. Then r²SCAN relaxed it for up to about eight steps at one k-point, with the channel's inner planes held, and lined up the two sides by the potentials at their atoms. The insulator's edges are medians over 6 cells of the glass alone, which PET-MAD quenched and r²SCAN relaxed. They are from PBE0 with 1/ε∞ of exact exchange, in one snapshot of PET-MAD's zero-point and 300 K vibrations. The channel's edges are HSE06's at r²SCAN's lattice, with the valence edge raised as spin–orbit coupling raises r²SCAN's. The code is our DFT code, but for the channel's lattice and spin–orbit shift and the glass's ε∞, which are VASP's.", "check_against_measurements": {"summary": "This method failed its check, against internal photoemission from one group on 12 channels and photoemission from seven groups on silicon. Between channels, a change in the insulator's conduction edge over the channel's valence edge was 0.68 eV off (root mean square), where 0.5 was allowed and predicting no change gives 0.70. A change of insulator was 0.69 eV off for electrons, against 0.64, and 0.87 for holes, against 0.92. Without silica, both were about twice as far off as predicting no change. Against internal photoemission, the conduction edges of insulators other than silica lay 0.5 eV too low on silicon, on average, and 0.5 eV too high on germanium. Barriers for holes were 0.7 eV too high on average, and Al₂O₃'s and HfO₂'s on silicon 0.9 to 2.3 eV too high. Nine of the alloy channels weren't compared, SiGe among them. The channel's gap, which the barrier for electrons subtracts, is unchecked, as are the density, the permittivity and the bonds.", "properties": {}}, "caveats": ["The potential feels no long-range field, and it sets where the ions near the interface end up, and so the interface's dipole. Melting eight pairs again in r²SCAN moved their mean barriers by up to 0.7 eV, and the standard errors leave that out.", "A stack has a gap if r²SCAN gives it over 0.3 eV at its one k-point. The others are averaged in, and the mean is unsound if they are the majority.", "By our own rule, a cell is partly crystallised if its cations' strongest Bragg peak is over half a perfect crystal's. Glassy ones have 0.15 to 0.4 of it, and some lie between.", "The hybrid's gaps of these glasses can miss those of real films by about 2 eV either way. Silica's is 9.9 eV against a measured 8.9 (Afanas'ev and Stesmans, 2000)."], "this_stack": {"electron_barrier_ev": 2.841, "hole_barrier_ev": 2.126, "r2scan_gap_at_one_k_point_ev": 1.598}, "mean_of_all_stacks": {"electron_barrier_ev": 2.986, "hole_barrier_ev": 1.981, "percent_with_a_gap": 100.0}, "partly_crystallised": false, "strongest_bragg_peak_of_the_cations": 0.145, "mean_atom_of_the_channel_faces": {"bonds_to_insulator_anions": 2.0, "bonds_to_insulator_cations": 0.0, "bonds_along_the_face": 0.0, "share_with_under_four_bonds": 0.0}, "largest_force_left_ev_angstrom": 0.186, "quench_ps": 13.8, "structure_from_learned_potential": {"lattice_angstrom": [[11.782, 0.0, 0.0], [0.0, 11.782, 0.0], [0.0, 0.0, 34.868]], "sites_fractional": [["Ga", 0.9836, 0.9961, 0.4271], ["In", 0.2598, 0.2509, 0.4245], ["Ga", 0.99, 0.4825, 0.4201], ["In", 0.2853, 0.8001, 0.4215], ["Ga", 0.5011, 0.0091, 0.4271], ["In", 0.7568, 0.2793, 0.4179], ["Ga", 0.4809, 0.4863, 0.4161], ["In", 0.7799, 0.7901, 0.4217], ["As", 0.1175, 0.3671, 0.3813], ["As", 0.3867, 0.1229, 0.3814], ["As", 0.1106, 0.8791, 0.3838], ["As", 0.387, 0.6395, 0.3799], ["As", 0.6113, 0.3803, 0.3749], ["As", 0.8826, 0.1285, 0.3826], ["As", 0.6167, 0.8825, 0.3821], ["As", 0.8953, 0.6372, 0.382], ["Ga", 0.9995, 0.2486, 0.338], ["In", 0.2484, 0.0002, 0.3386], ["Ga", 0.0061, 0.7527, 0.3375], ["In", 0.2512, 0.5026, 0.3391], ["Ga", 0.4975, 0.2475, 0.3367], ["In", 0.7506, 0.0032, 0.3382], ["Ga", 0.5066, 0.7544, 0.3371], ["In", 0.7579, 0.5108, 0.3382], ["As", 0.1151, 0.125, 0.2957], ["As", 0.385, 0.375, 0.2957], ["As", 0.1151, 0.625, 0.2957], ["As", 0.385, 0.875, 0.2957], ["As", 0.6151, 0.125, 0.2957], ["As", 0.885, 0.375, 0.2957], ["As", 0.6151, 0.625, 0.2957], ["As", 0.885, 0.875, 0.2957], ["Ga", 0.0, 0.0, 0.2534], ["In", 0.25, 0.25, 0.2534], ["Ga", 0.0, 0.5, 0.2534], ["In", 0.25, 0.75, 0.2534], ["Ga", 0.5, 0.0, 0.2534], ["In", 0.75, 0.25, 0.2534], ["Ga", 0.5, 0.5, 0.2534], ["In", 0.75, 0.75, 0.2534], ["As", 0.1151, 0.375, 0.2112], ["As", 0.385, 0.125, 0.2112], ["As", 0.1151, 0.875, 0.2112], ["As", 0.385, 0.625, 0.2112], ["As", 0.6151, 0.375, 0.2112], ["As", 0.885, 0.125, 0.2112], ["As", 0.6151, 0.875, 0.2112], ["As", 0.885, 0.625, 0.2112], ["Ga", 0.0, 0.25, 0.1689], ["In", 0.25, 0.0, 0.1689], ["Ga", 0.0, 0.75, 0.1689], ["In", 0.25, 0.5, 0.1689], ["Ga", 0.5, 0.25, 0.1689], ["In", 0.75, 0.0, 0.1689], ["Ga", 0.5, 0.75, 0.1689], ["In", 0.75, 0.5, 0.1689], ["As", 0.1151, 0.125, 0.1267], ["As", 0.385, 0.375, 0.1267], ["As", 0.1151, 0.625, 0.1267], ["As", 0.385, 0.875, 0.1267], ["As", 0.6151, 0.125, 0.1267], ["As", 0.885, 0.375, 0.1267], ["As", 0.6151, 0.625, 0.1267], ["As", 0.885, 0.875, 0.1267], ["Ga", 0.006, 0.0004, 0.0838], ["In", 0.2488, 0.247, 0.084], ["Ga", 0.0005, 0.4986, 0.0866], ["In", 0.2477, 0.7532, 0.0856], ["Ga", 0.5033, 0.0033, 0.0849], ["In", 0.7528, 0.2465, 0.0812], ["Ga", 0.5041, 0.4986, 0.0855], ["In", 0.7503, 0.7481, 0.0854], ["As", 0.1078, 0.3746, 0.0426], ["As", 0.386, 0.1234, 0.0416], ["As", 0.1268, 0.88, 0.04], ["As", 0.3884, 0.628, 0.0463], ["As", 0.6245, 0.3911, 0.0388], ["As", 0.9017, 0.1238, 0.0376], ["As", 0.6295, 0.8833, 0.0424], ["As", 0.8905, 0.6225, 0.0445], ["Ga", 0.996, 0.2736, 0.9931], ["In", 0.2901, 0.9681, 0.9962], ["Ga", 0.0129, 0.7402, 0.0041], ["In", 0.2407, 0.5126, 0.0075], ["Ga", 0.4761, 0.2834, 0.0062], ["In", 0.8061, 0.9577, 0.0004], ["Ga", 0.5054, 0.7548, 0.0078], ["In", 0.796, 0.488, 0.9954], ["O", 0.2595, 0.0523, 0.9472], ["O", 0.7147, 0.7128, 0.4714], ["La", 0.5973, 0.2901, 0.5943], ["La", 0.4823, 0.2872, 0.4845], ["La", 0.287, 0.1773, 0.6056], ["O", 0.1572, 0.3181, 0.5765], ["O", 0.9072, 0.3219, 0.7005], ["Al", 0.7632, 0.9302, 0.7108], ["O", 0.3225, 0.3106, 0.8284], ["La", 0.7416, 0.5032, 0.481], ["O", 0.582, 0.6756, 0.971], ["O", 0.6595, 0.9463, 0.5343], ["O", 0.6924, 0.2951, 0.4751], ["La", 0.0653, 0.0263, 0.5242], ["O", 0.4109, 0.3951, 0.8975], ["O", 0.0846, 0.2544, 0.9506], ["O", 0.546, 0.6486, 0.72], ["O", 0.1158, 0.557, 0.8712], ["La", 0.5664, 0.0262, 0.7656], ["O", 0.4851, 0.3761, 0.5438], ["Al", 0.4101, 0.7924, 0.9274], ["O", 0.3656, 0.3888, 0.9834], ["La", 0.8072, 0.8483, 0.8037], ["O", 0.5069, 0.5598, 0.6186], ["Al", 0.3333, 0.8627, 0.8161], ["La", 0.1669, 0.6957, 0.9186], ["O", 0.213, 0.5245, 0.5302], ["O", 0.8984, 0.1589, 0.9], ["O", 0.7901, 0.7818, 0.5926], ["O", 0.059, 0.4956, 0.7243], ["O", 0.9912, 0.6733, 0.6707], ["O", 0.4787, 0.5174, 0.8188], ["La", 0.8175, 0.1764, 0.8334], ["O", 0.0559, 0.3187, 0.8682], ["O", 0.212, 0.1103, 0.76], ["O", 0.9923, 0.8, 0.7804], ["O", 0.1233, 0.8888, 0.6992], ["Al", 0.1551, 0.4157, 0.6155], ["O", 0.7085, 0.6821, 0.8101], ["Al", 0.2579, 0.0013, 0.8941], ["La", 0.1337, 0.3503, 0.509], ["La", 0.1661, 0.1681, 0.8243], ["O", 0.8538, 0.4194, 0.4335], ["La", 0.3822, 0.4464, 0.6644], ["O", 0.7161, 0.8123, 0.7358], ["O", 0.808, 0.5789, 0.9449], ["La", 0.3281, 0.2312, 0.9325], ["La", 0.1294, 0.6644, 0.497], ["O", 0.6648, 0.0439, 0.7074], ["La", 0.1203, 0.6936, 0.7123], ["O", 0.048, 0.509, 0.4678], ["O", 0.4545, 0.2765, 0.6403], ["La", 0.4996, 0.9151, 0.562], ["La", 0.5448, 0.3216, 0.8467], ["La", 0.748, 0.1034, 0.4972], ["O", 0.6557, 0.1746, 0.878], ["O", 0.8633, 0.9205, 0.4523], ["O", 0.5086, 0.1727, 0.804], ["O", 0.1628, 0.0374, 0.5831], ["O", 0.789, 0.5867, 0.5365], ["La", 0.9206, 0.295, 0.5839], ["O", 0.7995, 0.8595, 0.8746], ["O", 0.8794, 0.9989, 0.5379], ["La", 0.5159, 0.0745, 0.6619], ["O", 0.4856, 0.717, 0.541], ["O", 0.9166, 0.8291, 0.9719], ["Al", 0.7324, 0.816, 0.6372], ["O", 0.4189, 0.8916, 0.4485], ["O", 0.202, 0.5705, 0.7856], ["Al", 0.0378, 0.2139, 0.9047], ["O", 0.1289, 0.0983, 0.8897], ["La", 0.3019, 0.4887, 0.8502], ["La", 0.383, 0.5425, 0.5611], ["La", 0.3882, 0.6099, 0.7578], ["O", 0.3821, 0.4318, 0.7313], ["La", 0.5508, 0.012, 0.8667], ["Al", 0.0069, 0.4588, 0.8576], ["La", 0.9385, 0.9508, 0.9057], ["O", 0.5195, 0.2271, 0.9591], ["O", 0.0772, 0.0625, 0.4605], ["O", 0.5971, 0.8783, 0.6223], ["Al", 0.1012, 0.4669, 0.7718], ["O", 0.4807, 0.8932, 0.8137], ["O", 0.3817, 0.0948, 0.8864], ["La", 0.7172, 0.7644, 0.9308], ["O", 0.7574, 0.992, 0.9448], ["La", 0.0373, 0.9893, 0.7543], ["La", 0.297, 0.9708, 0.7189], ["La", 0.5041, 0.7201, 0.4755], ["La", 0.7927, 0.5097, 0.7953], ["O", 0.8517, 0.9958, 0.7437], ["La", 0.5418, 0.6926, 0.8446], ["O", 0.9859, 0.0905, 0.8121], ["O", 0.2781, 0.2366, 0.4842], ["O", 0.1235, 0.6431, 0.9815], ["O", 0.3742, 0.6449, 0.9204], ["O", 0.0262, 0.8141, 0.5206], ["La", 0.6952, 0.5903, 0.5934], ["O", 0.781, 0.568, 0.731], ["O", 0.3842, 0.3796, 0.4352], ["O", 0.285, 0.858, 0.9106], ["O", 0.2653, 0.516, 0.6134], ["O", 0.9244, 0.1287, 0.6207], ["O", 0.2144, 0.3314, 0.6542], ["La", 0.5083, 0.5019, 0.942], ["O", 0.0519, 0.8055, 0.8823], ["O", 0.4611, 0.8992, 0.6943], ["Al", 0.7598, 0.5067, 0.9034], ["O", 0.5615, 0.0957, 0.4656], ["O", 0.8582, 0.3312, 0.9769], ["La", 0.3634, 0.2643, 0.7633], ["O", 0.4412, 0.1241, 0.7244], ["O", 0.317, 0.6533, 0.6953], ["O", 0.9932, 0.4825, 0.8069], ["O", 0.1512, 0.3276, 0.7712], ["O", 0.534, 0.8306, 0.9018], ["O", 0.0109, 0.4317, 0.6248], ["O", 0.2476, 0.9594, 0.842], ["O", 0.6822, 0.155, 0.6364], ["O", 0.3006, 0.7067, 0.4719], ["La", 0.0756, 0.9896, 0.6435], ["O", 0.6483, 0.6056, 0.8918], ["La", 0.8988, 0.5111, 0.6758], ["La", 0.4765, 0.7316, 0.6646], ["O", 0.5468, 0.5239, 0.4638], ["O", 0.755, 0.4158, 0.6097], ["La", 0.1195, 0.731, 0.822], ["O", 0.7047, 0.0186, 0.8158], ["O", 0.6719, 0.3922, 0.9162], ["O", 0.8105, 0.9185, 0.6626], ["O", 0.2615, 0.8333, 0.7722], ["O", 0.7343, 0.1907, 0.5564], ["La", 0.8328, 0.8002, 0.5246], ["Al", 0.6917, 0.6764, 0.7164], ["O", 0.0201, 0.1053, 0.6961], ["O", 0.2564, 0.0633, 0.6585], ["O", 0.8651, 0.4863, 0.8694], ["O", 0.4039, 0.8372, 0.9771], ["La", 0.7206, 0.2087, 0.9395], ["O", 0.701, 0.6921, 0.6636], ["O", 0.3306, 0.719, 0.8352], ["La", 0.0995, 0.2835, 0.707], ["La", 0.8296, 0.16, 0.6837], ["La", 0.7711, 0.0274, 0.593], ["O", 0.7205, 0.339, 0.8139], ["O", 0.9852, 0.2336, 0.5259], ["O", 0.4671, 0.0857, 0.5889]]}, "structure_after_r2scan": {"lattice_angstrom": [[11.782, 0.0, 0.0], [0.0, 11.782, 0.0], [0.0, 0.0, 34.868]], "sites_fractional": [["Ga", 0.9848, 0.9991, 0.4273], ["In", 0.259, 0.2492, 0.4226], ["Ga", 0.976, 0.4728, 0.4166], ["In", 0.2849, 0.7939, 0.4237], ["Ga", 0.5026, 0.9988, 0.426], ["In", 0.7418, 0.2647, 0.4155], ["Ga", 0.4802, 0.4816, 0.4144], ["In", 0.7797, 0.7919, 0.422], ["As", 0.1158, 0.3655, 0.3804], ["As", 0.3854, 0.1177, 0.3808], ["As", 0.1122, 0.8771, 0.3849], ["As", 0.3851, 0.6377, 0.3799], ["As", 0.6051, 0.3747, 0.3722], ["As", 0.8838, 0.1275, 0.3817], ["As", 0.6175, 0.8789, 0.3806], ["As", 0.8951, 0.6409, 0.3812], ["Ga", 0.998, 0.2481, 0.3374], ["In", 0.2465, 0.9977, 0.339], ["Ga", 0.0076, 0.7546, 0.3376], ["In", 0.2505, 0.5018, 0.3393], ["Ga", 0.4919, 0.2425, 0.336], ["In", 0.7511, 0.0023, 0.3382], ["Ga", 0.505, 0.7522, 0.3372], ["In", 0.7569, 0.508, 0.3398], ["As", 0.1151, 0.125, 0.2957], ["As", 0.385, 0.375, 0.2957], ["As", 0.1151, 0.625, 0.2957], ["As", 0.385, 0.875, 0.2957], ["As", 0.6151, 0.125, 0.2957], ["As", 0.885, 0.375, 0.2957], ["As", 0.6151, 0.625, 0.2957], ["As", 0.885, 0.875, 0.2957], ["Ga", 0.0, 0.0, 0.2534], ["In", 0.25, 0.25, 0.2534], ["Ga", 0.0, 0.5, 0.2534], ["In", 0.25, 0.75, 0.2534], ["Ga", 0.5, 0.0, 0.2534], ["In", 0.75, 0.25, 0.2534], ["Ga", 0.5, 0.5, 0.2534], ["In", 0.75, 0.75, 0.2534], ["As", 0.1151, 0.375, 0.2112], ["As", 0.385, 0.125, 0.2112], ["As", 0.1151, 0.875, 0.2112], ["As", 0.385, 0.625, 0.2112], ["As", 0.6151, 0.375, 0.2112], ["As", 0.885, 0.125, 0.2112], ["As", 0.6151, 0.875, 0.2112], ["As", 0.885, 0.625, 0.2112], ["Ga", 0.0, 0.25, 0.1689], ["In", 0.25, 0.0, 0.1689], ["Ga", 0.0, 0.75, 0.1689], ["In", 0.25, 0.5, 0.1689], ["Ga", 0.5, 0.25, 0.1689], ["In", 0.75, 0.0, 0.1689], ["Ga", 0.5, 0.75, 0.1689], ["In", 0.75, 0.5, 0.1689], ["As", 0.1151, 0.125, 0.1267], ["As", 0.385, 0.375, 0.1267], ["As", 0.1151, 0.625, 0.1267], ["As", 0.385, 0.875, 0.1267], ["As", 0.6151, 0.125, 0.1267], ["As", 0.885, 0.375, 0.1267], ["As", 0.6151, 0.625, 0.1267], ["As", 0.885, 0.875, 0.1267], ["Ga", 0.0054, 0.9994, 0.0833], ["In", 0.2464, 0.2486, 0.0834], ["Ga", 0.9991, 0.4986, 0.0855], ["In", 0.2469, 0.7536, 0.0859], ["Ga", 0.5041, 0.0023, 0.0844], ["In", 0.7526, 0.245, 0.081], ["Ga", 0.5025, 0.4995, 0.0857], ["In", 0.7506, 0.748, 0.0844], ["As", 0.1025, 0.3731, 0.0412], ["As", 0.3822, 0.1205, 0.0423], ["As", 0.1217, 0.8748, 0.0404], ["As", 0.3854, 0.6273, 0.047], ["As", 0.6219, 0.3899, 0.0407], ["As", 0.8974, 0.1184, 0.0372], ["As", 0.6311, 0.8848, 0.0416], ["As", 0.8874, 0.6184, 0.0427], ["Ga", 0.9809, 0.271, 0.9923], ["In", 0.2829, 0.9645, 0.9969], ["Ga", 0.0127, 0.7334, 0.0017], ["In", 0.2333, 0.5189, 0.0076], ["Ga", 0.4723, 0.2837, 0.0086], ["In", 0.8114, 0.9492, 0.9966], ["Ga", 0.5054, 0.753, 0.009], ["In", 0.785, 0.4826, 0.9945], ["O", 0.2277, 0.0542, 0.9517], ["O", 0.7128, 0.7035, 0.4685], ["La", 0.568, 0.2634, 0.5963], ["La", 0.4785, 0.2762, 0.4825], ["La", 0.2537, 0.1379, 0.6057], ["O", 0.1196, 0.2784, 0.5733], ["O", 0.8768, 0.2855, 0.7006], ["Al", 0.7319, 0.8949, 0.7112], ["O", 0.296, 0.2748, 0.8292], ["La", 0.7472, 0.4906, 0.4761], ["O", 0.5744, 0.67, 0.972], ["O", 0.6337, 0.9014, 0.5312], ["O", 0.6935, 0.2893, 0.4733], ["La", 0.0433, 0.9798, 0.5239], ["O", 0.3734, 0.3897, 0.8999], ["O", 0.0655, 0.2577, 0.9487], ["O", 0.5165, 0.6063, 0.7175], ["O", 0.0807, 0.5441, 0.8714], ["La", 0.5291, 0.9776, 0.7638], ["O", 0.4678, 0.3513, 0.5429], ["Al", 0.4041, 0.7948, 0.9306], ["O", 0.3597, 0.3912, 0.9873], ["La", 0.7659, 0.8122, 0.8041], ["O", 0.4726, 0.5181, 0.6178], ["Al", 0.2864, 0.846, 0.8217], ["La", 0.1676, 0.695, 0.9118], ["O", 0.1868, 0.4881, 0.5245], ["O", 0.8748, 0.1565, 0.8978], ["O", 0.7587, 0.7541, 0.5929], ["O", 0.028, 0.4597, 0.7228], ["O", 0.9578, 0.6313, 0.6665], ["O", 0.4299, 0.4948, 0.82], ["La", 0.7713, 0.1415, 0.8311], ["O", 0.0396, 0.3101, 0.8664], ["O", 0.1723, 0.088, 0.7581], ["O", 0.9438, 0.765, 0.7779], ["O", 0.0876, 0.8501, 0.6989], ["Al", 0.1203, 0.3742, 0.6133], ["O", 0.6575, 0.6492, 0.8097], ["Al", 0.2416, 0.0093, 0.8998], ["La", 0.1012, 0.3117, 0.506], ["La", 0.129, 0.1435, 0.8241], ["O", 0.8332, 0.4154, 0.419], ["La", 0.3453, 0.4095, 0.6625], ["O", 0.6788, 0.7767, 0.7341], ["O", 0.7858, 0.5622, 0.9426], ["La", 0.3022, 0.2361, 0.9406], ["La", 0.1139, 0.6344, 0.4928], ["O", 0.6297, 0.0045, 0.7066], ["La", 0.0859, 0.6533, 0.7078], ["O", 0.0027, 0.4855, 0.4684], ["O", 0.4191, 0.2394, 0.6394], ["La", 0.4793, 0.8774, 0.564], ["La", 0.5058, 0.295, 0.8507], ["La", 0.7534, 0.0979, 0.4977], ["O", 0.6236, 0.1474, 0.8775], ["O", 0.8611, 0.9259, 0.4508], ["O", 0.4753, 0.1314, 0.8051], ["O", 0.1272, 0.9987, 0.5828], ["O", 0.7586, 0.5668, 0.5348], ["La", 0.8874, 0.2615, 0.5832], ["O", 0.7952, 0.8259, 0.8716], ["O", 0.858, 0.9693, 0.5405], ["La", 0.481, 0.0388, 0.6621], ["O", 0.4724, 0.6767, 0.5432], ["O", 0.9159, 0.8197, 0.9703], ["Al", 0.7058, 0.7816, 0.6385], ["O", 0.4223, 0.8813, 0.4483], ["O", 0.1739, 0.5417, 0.7826], ["Al", 0.0142, 0.2097, 0.904], ["O", 0.1037, 0.0896, 0.8913], ["La", 0.254, 0.4483, 0.8491], ["La", 0.3537, 0.5071, 0.5599], ["La", 0.3641, 0.5605, 0.7562], ["O", 0.3518, 0.3879, 0.7297], ["La", 0.4924, 0.9987, 0.8617], ["Al", 0.9754, 0.4448, 0.8569], ["La", 0.9289, 0.9441, 0.8959], ["O", 0.5076, 0.2272, 0.9615], ["O", 0.0716, 0.0625, 0.4635], ["O", 0.5702, 0.8474, 0.6254], ["Al", 0.0672, 0.4406, 0.7709], ["O", 0.4358, 0.8511, 0.8116], ["O", 0.3618, 0.1103, 0.8951], ["La", 0.7049, 0.7565, 0.9274], ["O", 0.7537, 0.9766, 0.9421], ["La", 0.0007, 0.9504, 0.7562], ["La", 0.2564, 0.9384, 0.7199], ["La", 0.5034, 0.7059, 0.4792], ["La", 0.754, 0.4825, 0.7957], ["O", 0.8137, 0.9658, 0.7449], ["La", 0.4938, 0.6699, 0.8477], ["O", 0.9499, 0.0452, 0.8186], ["O", 0.2692, 0.2339, 0.4815], ["O", 0.125, 0.6425, 0.9784], ["O", 0.3686, 0.6493, 0.9226], ["O", 0.0075, 0.7814, 0.5171], ["La", 0.6588, 0.5623, 0.591], ["O", 0.7499, 0.5323, 0.7306], ["O", 0.3845, 0.3737, 0.4327], ["O", 0.2809, 0.8667, 0.915], ["O", 0.2298, 0.4742, 0.6101], ["O", 0.889, 0.0934, 0.6214], ["O", 0.1767, 0.2909, 0.6523], ["La", 0.4916, 0.4976, 0.942], ["O", 0.0515, 0.805, 0.8769], ["O", 0.4213, 0.8609, 0.6972], ["Al", 0.7312, 0.4916, 0.9018], ["O", 0.5678, 0.0936, 0.4607], ["O", 0.8394, 0.3211, 0.9775], ["La", 0.3368, 0.2235, 0.7646], ["O", 0.4062, 0.0844, 0.7251], ["O", 0.2862, 0.6135, 0.6936], ["O", 0.9629, 0.4729, 0.8061], ["O", 0.1128, 0.301, 0.7749], ["O", 0.5209, 0.8255, 0.9006], ["O", 0.9774, 0.395, 0.6225], ["O", 0.257, 0.9724, 0.8474], ["O", 0.648, 0.1236, 0.6369], ["O", 0.2892, 0.7005, 0.474], ["La", 0.0381, 0.9557, 0.6443], ["O", 0.6204, 0.592, 0.892], ["La", 0.8625, 0.4706, 0.6739], ["La", 0.4446, 0.6978, 0.6652], ["O", 0.5479, 0.5172, 0.4616], ["O", 0.7247, 0.3894, 0.609], ["La", 0.0745, 0.6935, 0.8186], ["O", 0.6631, 0.9816, 0.8155], ["O", 0.6433, 0.3755, 0.9129], ["O", 0.7852, 0.8836, 0.6637], ["O", 0.1976, 0.8313, 0.7808], ["O", 0.7017, 0.1604, 0.5568], ["La", 0.8077, 0.7724, 0.5267], ["Al", 0.661, 0.6393, 0.7151], ["O", 0.9876, 0.0692, 0.6972], ["O", 0.2242, 0.0244, 0.6585], ["O", 0.833, 0.4674, 0.867], ["O", 0.4062, 0.8424, 0.9794], ["La", 0.6998, 0.1931, 0.937], ["O", 0.672, 0.6553, 0.6626], ["O", 0.272, 0.7086, 0.8445], ["La", 0.0698, 0.2462, 0.7091], ["La", 0.7969, 0.1239, 0.6847], ["La", 0.7367, 0.9955, 0.5934], ["O", 0.6782, 0.3116, 0.8138], ["O", 0.9307, 0.2118, 0.5205], ["O", 0.4309, 0.0447, 0.59]]}, "definitions": "The barrier for holes is the channel's valence edge less the insulator's, and that for electrons is the insulator's conduction edge less the channel's. By our own rule, the glass's valence edge passes over one filled level for every 20 anions, which in oxides usually puts it 0.2 to 0.7 eV under the highest, and with nitrogen can put it further. Its conduction edge passes over up to as many empty levels that are spread over fewer than ten atoms.", "run_times": ["r²SCAN and HSE06 on the channel's crystal in our DFT code (8 atoms): 279 s on 16 vCPUs (AMD EPYC).", "melt, quench and vibrations of the glass with PET-MAD, 6 runs (100 atoms): 1,351 to 2,062 s each on 4 vCPUs (AMD EPYC).", "r²SCAN relaxation of the glass in our DFT code, 6 runs (100 atoms): 191 to 629 s each on 16 vCPUs (AMD EPYC, Intel Xeon).", "levels of the glass in our DFT code, once with HSE06 and twice with dielectric-dependent PBE0, 6 runs (100 atoms): 270 to 634 s each on 16 vCPUs (AMD EPYC, Intel Xeon).", "melt and quench of the insulator on the channel with PET-MAD, 10 runs (235 atoms): 1,203 to 5,766 s each on 16 vCPUs (AMD EPYC).", "r²SCAN relaxation of the stack in our DFT code, 10 runs (235 atoms): 320 to 634 s each on 16 vCPUs (AMD EPYC, Intel Xeon)."]}